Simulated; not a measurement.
{"formula": "PrScO3", "space_group": "Pnma", "property": "the electronic and static permittivities, Born charges and optical vibrations at Γ", "method": {"name": "the dielectric response, starting from the crystal as relaxed in RPBE", "program": "our DFT code", "run_in": "RPBE", "as_run": ["Our DFT code calculated the response to a field and the vibrations at Γ by perturbation theory in RPBE, for the relaxed crystal."], "by_quantity": ["birefringence: RPBE, of the electrons alone, at long wavelengths; in size", "refractive index: RPBE, of the electrons alone, at long wavelengths"], "in_general": "Perturbation theory gives the electronic permittivity and, except in most magnets, the Born charges. Where it can't take the ground state's functional, another stands in. Harmonic vibrations give the ions' part. Against measurements, r²SCAN's electronic permittivity was typically 5% off (HSE06's 2%), at worst 31% high or 66% low, and the top frequency 3%. Across 120 crystals, r²SCAN's static permittivity was typically 4% off below 20, and 21% above. Our DFT code gives the electrons' response and force constants. A repeat uses VASP. Our own scripts take slopes where runs give only forces or Berry phases, impose symmetry and sum rules, find the modes, and apply Gonze and Lee's formulas.", "caveats": ["Our PAW files hold the 4f electrons of Pr in the core, as those of a trivalent ion, so its 4f moments and levels are left out unless a method treats that shell by name."]}, "notes": ["Our DFT code calculated the response to a field and the vibrations at Γ by perturbation theory in RPBE, for the relaxed crystal."], "structure": {"cell": {"a": 5.896, "b": 8.195, "c": 5.687}, "sites": [["Pr", "4c", 0.0535, 0.25, 0.4843], ["Sc", "4a", 0, 0, 0], ["O", "4c", 0.4608, 0.25, 0.6068], ["O", "8d", 0.2019, 0.557, 0.7017]], "relaxed_in": "RPBE", "starting_structure": "a measured one from the Crystallography Open Database"}, "values": {"electronic_permittivity": 4.89, "static_permittivity": 30.6, "refractive_index": 2.212, "birefringence": 0.06, "lowest_optical_vibration_at_Γ_in_cm⁻¹": 86, "highest_vibration_at_Γ_without_the_longitudinal_shift_in_cm⁻¹": 618, "highest_vibration_at_Γ_with_the_longitudinal_shift_in_cm⁻¹": 618}, "notes_on_the_results": {"notes": ["Electronic permittivity ε∞, with the ions held: 4.94 along a, 4.74 along b and 5.01 along c, with a mean of 4.89. Well below the gap and above the vibrations, the mean gives a refractive index of 2.212, and the birefringence is 0.060.", "Born charges in e, as means over directions: Pr +4.02 (principal values +3.69, +3.97 and +4.39), Sc +4.05, O1 −2.70 (principal values −3.20, −2.91 and −2.00), O2 −2.68 (principal values −3.37, −2.49 and −2.19).", "Static permittivity, with the ions free and the cell held: 28.2 along a, 30.8 along b and 32.8 along c, with a mean of 30.6. Of the 25.7 that the ions add to the mean, 4.62 comes from the vibration at 154 cm⁻¹ (kinetic energy 54% O, 31% Pr and 15% Sc), 4.34 from that at 134 cm⁻¹ (65% O, 23% Pr and 12% Sc) and 3.10 from that at 257 cm⁻¹ (72% Sc and 27% O). The lowest vibration that adds 0.1 or more is at 96 cm⁻¹ (81% Pr and 14% Sc), and adds 0.19. The polar vibrations' mean frequency, weighted by what each adds and taken over inverse squares, is 183 cm⁻¹.", "Optical vibrations at Γ, without the longitudinal shift, run from 86 to 618 cm⁻¹, and number 57. The lowest one's kinetic energy is 83% Pr and 11% O, and the highest one's 100% O. With the field that a long polar wave brings, the polar vibrations reach 608 cm⁻¹ at most, so the highest frequency is still the 618 of one that isn't polar."]}, "run_times": {"this_calculation": ["Our DFT code, RPBE DFPT Γ-point phonons, permittivity and Born charges with their ground state (20 atoms, 36 k-points, 144-point k-mesh for the field's response in a reduced basis): 1.9 min on 16 vCPUs (AMD EPYC)."]}}